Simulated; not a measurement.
{"formula": "CdMnH2Cl8", "space_group": "C2/m", "property": "relaxed structure and formation energy", "method": {"name": "r²SCAN+U+rVV10 (U = 1.7 eV on Mn)", "program": "dft", "known_error": "On molecular and organic crystals with hydrogen in our tests, none with a Hubbard U, it put 14 formation energies 0.1 eV per atom below their measured enthalpies, and made volumes 5% too small, on average. Its competing phases and elements may have used any of our builds. Put on one zero, their energies agreed within 0.13 meV per atom in nine of ten, but about one magnetic run in fifty ended in another state."}, "notes": ["A learned potential took the relaxation's first steps, and DFT finished it. No distortion of lower symmetry was looked for, except any that an order of spins or orbitals brings, so the crystal may be unstable against one.", "The hull is built from a list of measured and predicted phases of these elements, in the same method. Most of those were relaxed by a learned potential and then loosely by DFT, which in a few left the potential's cell as it was.", "The energies of the metals with a U, and of O₂, F₂ and Cl₂, each have a shift that is fitted to measured formation enthalpies.", "A label such as Cl1 counts that element's sites, in the structure's order.", "Through its 6 Cl, Cd shares edges with 2 Mn. Through its 6 Cl, Mn shares edges with 2 Cd.", "Our list of phases has no other structure of this formula, so none was compared.", "In our tests on five chlorides and bromides, the gap in r²SCAN with a U was up to 1.5 eV too narrow.", "r²SCAN+U+rVV10 can choose the wrong magnetic order, or give one to a crystal that really has none."], "caution": "Some of these results are doubtful; see the notes after them.", "values": {"formation_energy_eV_per_atom": -0.913, "energy_above_hull_meV_per_atom": 35, "band_gap_eV": 0.9, "gap_is_direct": false, "least_direct_gap_eV": 1.03, "density_g_per_cm3": 2.88, "volume_Å3_per_atom": 21.8, "magnetic_order": "ferromagnetic", "kind_of_order_is_decided_in_this_method": false, "net_moment_μB_per_formula_unit": 3.0, "dimensions_of_bonding": 1, "is_polar": false, "nearest_neighbours_Å": {"H–Cl": 1.35, "Mn–Cl": 2.27, "Cd–Cl": 2.59}, "neighbours": {"Cd": "6 Cl (4 at 2.59 and 2 at 2.72 Å) [CdCl₆ octahedron, angles 80 to 100°]", "Mn": "6 Cl (2 at 2.27 and 4 at 2.31 Å) [MnCl₆ octahedron]", "H": "1 Cl at 1.35 Å, facing 1 Cl at 1.99 Å (Cl–H···Cl 175°)", "Cl1": "1 H at 1.99 Å (bonded to another atom) and 1 Mn at 2.27 Å", "Cl2": "1 H at 1.35 Å and 1 Cd at 2.72 Å", "Cl3": "1 Mn at 2.31 Å and 1 Cd at 2.59 Å (Mn–Cl–Cd 94°)"}, "shortest_distances_of_other_pairs_Å": {"Cd–Mn": 3.58}, "lowest_mixture_of_other_formulas": [{"formula": "HCl", "space_group": "Cmc2_1", "share_of_atoms": 0.333, "formation_energy_eV_per_atom": -0.576, "structure_is_from": "the Materials Project"}, {"formula": "MnCl3", "space_group": "P-1", "share_of_atoms": 0.333, "formation_energy_eV_per_atom": -1.253, "structure_is_by_analogy": true}, {"formula": "CdCl2", "space_group": "R-3m", "share_of_atoms": 0.25, "formation_energy_eV_per_atom": -1.354, "structure_is_from": "the Materials Project"}, {"formula": "Cl2", "share_of_atoms": 0.083}], "energy_above_that_mixture_meV_per_atom": 35}, "structure": {"cell": {"a": 9.789, "b": 7.458, "c": 7.168, "beta": 91.61}, "sites": [["Cd", "2a", 0, 0, 0], ["Mn", "2c", 0, 0, 0.5], ["H", "4i", 0.2653, 0, 0.7914], ["Cl", "4i", 0.2322, 0, 0.5164], ["Cl", "4i", 0.2768, 0, 0.979], ["Cl", "8j", 0.0038, 0.2225, 0.2769]], "relaxed_in": "r²SCAN+U+rVV10 (U = 1.7 eV on Mn)", "before_relaxation": {"source": "a calculated one from the Alexandria database", "space_group": "P-1", "cell": {"a": 6.709, "b": 6.81, "c": 7.319, "alpha": 89.48, "beta": 89.88, "gamma": 88.54}, "sites": [["Cd", "1a", 0, 0, 0], ["Mn", "1b", 0, 0, 0.5], ["H", "2i", 0.2588, 0.2788, 0.2167], ["Cl", "2i", 0.1721, 0.8219, 0.2817], ["Cl", "2i", 0.1948, 0.8465, 0.7205], ["Cl", "2i", 0.2255, 0.2432, 0.4784], ["Cl", "2i", 0.2722, 0.2923, 0.032]]}}, "notes_on_the_results": {"notes": ["The crystal's relaxation moved far from the starting structure.", "The crystal's relaxation began in space group P-1 with 12 atoms in the primitive cell, and ended within 0.03 Å of the higher symmetry of space group C2/m.", "The strongest bonds, judged by their lengths, form chains, and the shortest contact between those is H–Cl at 3.11 Å. Between atoms other than H it is Cl–Cl at 3.53 Å.", "The formation energy is relative to hcp Cd, Mn's fitted energy, H₂ molecules and Cl₂'s fitted energy.", "The magnetic order is undecided, since the lowest states are too close to rank with confidence.", "The gap depends on the order: in r²SCAN+U+rVV10 and on the same k-points, another state, with opposed spins and no net moment, has a gap that is 0.07 eV wider.", "Occupations of the d shells' natural orbitals, out of 1 for each spin, with U = 1.7 eV on Mn: Mn, majority 1.00 × 3, 0.65, 0.63 and minority 0.33, 0.30, 0.11, 0.10, 0.07.", "The band gap is indirect, from a point near k = (0.54, 0, 0.2) to the zone-boundary point k = (0.5, 0.5, −0.5). Both edges of the gap belong to the majority spin. The least direct gap within one spin lies at a point near k = (0.37, 0, −0.5). Here k is in the reciprocal axes of the conventional cell."]}, "run_times": {"relaxation_and_ground_state": ["The learned potential PET-OMat, first guess at the structure, which DFT may not use (12 atoms): 8 s on 4 vCPUs (AMD EPYC).", "r²SCAN+U+rVV10 single point, 18 runs (spin-polarised): from 7 s (12 atoms, 48 k-points, light settings) to 25 s (12 atoms, 192 k-points) on 16 vCPUs (Intel Xeon), summing to 3.8 min.", "r²SCAN+U+rVV10 relaxation, 5 runs (spin-polarised): from 13 s (12 atoms, 64 k-points, 2 steps) to 50 s (24 atoms, 72 k-points, 2 steps) on 16 vCPUs (Intel Xeon), summing to 2.5 min.", "r²SCAN+U+rVV10 single point with band energies, 2 runs (12 atoms, 144 k-points, spin-polarised): 25 s (bands at 253 k-points) and 26 s (bands at 83 k-points) on 16 vCPUs (Intel Xeon).", "Together these used 1.9 vCPU-hours."]}}